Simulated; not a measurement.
{"formula": "MnTa2Se5", "space_group": "Cmcm", "property": "band gap", "method": {"name": "HSE06, without phonons or spin–orbit coupling", "program": "dft", "known_error": "In our tests HSE06 left no gap in two magnets that are measured to have one of about 1 eV or more."}, "notes": ["The calculation keeps the crystal's symmetry, so it could miss a gap that needs orbitals or charges to order, or atoms to pair.", "Spin–orbit coupling, which is left out, can open a gap in a partly filled 4d or 5d shell.", "The remaining notes are on the crystal's structure and ground state.", "Without a U, r²SCAN+rVV10 can turn an insulating sulfide or selenide with moments into a metal, as r²SCAN did GaV₄S₈ in our tests, though most such metals had no gap in HSE06 either.", "r²SCAN+rVV10 can give a metal moments that are too large, or that the real one lacks, and can choose the wrong order."], "values": {"band_gap_eV": 0.0}, "structure": {"cell": {"a": 3.566, "b": 13.36, "c": 15.554}, "sites": [["Mn", "4c", 0, 0.1763, 0.25], ["Ta", "8f", 0, 0.2835, 0.5894], ["Se", "4c", 0, 0.8015, 0.25], ["Se", "8f", 0, 0.0784, 0.1219], ["Se", "8f", 0, 0.3549, 0.0629]], "relaxed_in": "r²SCAN+rVV10", "starting_structure": "a guess, made by putting other elements into another crystal's structure, and relaxing or resizing it with learned potentials"}, "ground_state": {"method": "r²SCAN+rVV10", "program": "dft", "energy_above_hull_meV_per_atom": 117, "band_gap_eV": 0.0, "band_gap_with_spin_orbit_eV": 0.0, "magnetic_order": "ferrimagnetic"}, "notes_on_the_results": {"notes": ["The valence and conduction bands overlap, by at least 0.48 eV.", "Neither spin has a gap at the Fermi level in HSE06."]}, "run_times": {"this_property": ["HSE06 single point with band energies (16 atoms, 40 k-points, bands at 12 k-points, spin-polarised): 2.4 min on 16 vCPUs (AMD EPYC).", "HSE06 single point with band energies (16 atoms, 40 k-points, bands at 12 k-points, spin-polarised): 2.2 min on 32 vCPUs (AMD EPYC).", "PBEsol+U single point, 6 runs (16 atoms, 12 k-points, spin-polarised): 12 to 18 s each on 4 vCPUs (Intel Xeon), summing to 87 s.", "PBEsol+U search for the lowest filling of the orbitals (16 atoms, 12 k-points, spin-polarised, light settings): 9.2 min on 4 vCPUs (Intel Xeon).", "Together these used 2.5 vCPU-hours."]}}